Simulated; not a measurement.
{"formula": "Zn3Al2S6", "space_group": "R3", "property": "Seebeck coefficient against doping and temperature", "of": {"carriers": "holes"}, "method": {"name": "Boltzmann equation at a constant relaxation time, on r²SCAN's bands with spin–orbit coupling", "program": "The DFT code and BoltzTraP2 26.3.1", "known_error": "In our only tests with gaps over 1 eV in r²SCAN, on three oxides and TiCoSb, whose gaps reach 2.2 eV, it fell short of all 14 measured coefficients, typically by a third."}, "notes": ["BoltzTraP2 interpolated the bands from 154 k-points that symmetry leaves distinct, and misses further points near the edges by about 1 meV.", "Each mass is that of one parabolic band with as many holes and the same conductivity or Seebeck coefficient.", "The values without an axis are for grains of all orientations side by side.", "While one sign of carrier conducts, the coefficient depends on how the relaxation time changes with energy, and not on its length. The second set of values has scattering in proportion to the density of states, which in doped crystals missed measurements by more, nearly always falling short, and sometimes had the wrong sign.", "The highest power factor is sought among the dopings of 10¹⁷ to 10²¹ per cm³ that give the coefficient the carriers' own sign, and leave the Fermi level within 0.5 eV of the gap.", "Doping only moves the Fermi level in the static crystal's bands, which is crude at 10²¹ per cm³. Phonon drag and polarons are left out, and whether the crystal can be so doped or so heated isn't calculated.", "The remaining notes are on the crystal's structure and ground state.", "The gap in r²SCAN is typically 20 to 30% too narrow, by our tests."], "values": {"net_doping_per_cm3": [1e+18, 1e+19, 1e+20, 1e+21], "seebeck_coefficient_microvolt_per_K": {"300 K": [620, 422, 226, 64], "600 K": [694, 495, 298, 116], "900 K": [738, 539, 342, 152]}, "seebeck_coefficient_with_scattering_by_density_of_states_microvolt_per_K": {"300 K": [593, 395, 201, 35], "600 K": [659, 460, 263, 78], "900 K": [699, 500, 303, 113]}, "seebeck_coefficient_by_axis_microvolt_per_K": {"a": {"300 K": [648, 450, 253, 80], "600 K": [723, 525, 327, 140], "900 K": [772, 574, 376, 187]}, "c": {"300 K": [613, 415, 219, 58], "600 K": [684, 486, 288, 105], "900 K": [724, 525, 328, 136]}}, "conductivity_over_relaxation_time_1e18_per_ohm_m_s": {"300 K": [0.02, 0.2, 2.0, 17], "600 K": [0.018, 0.18, 1.8, 15], "900 K": [0.016, 0.16, 1.5, 14]}, "conductivity_over_relaxation_time_by_axis_1e18_per_ohm_m_s": {"a": {"300 K": [0.006, 0.06, 0.62, 7.2], "600 K": [0.0066, 0.066, 0.67, 6.9], "900 K": [0.0067, 0.067, 0.67, 6.7]}, "c": {"300 K": [0.049, 0.49, 4.7, 37], "600 K": [0.04, 0.4, 3.9, 32], "900 K": [0.033, 0.33, 3.3, 28]}}, "fermi_level_below_the_valence_band_top_eV": {"300 K": [-0.13, -0.07, 0.0, 0.12], "600 K": [-0.31, -0.19, -0.06, 0.1], "900 K": [-0.51, -0.33, -0.14, 0.07]}, "conductivity_mass_in_electron_masses": {"300 K": [1.4, 1.4, 1.4, 1.7], "600 K": [1.6, 1.6, 1.6, 1.8], "900 K": [1.8, 1.8, 1.8, 2.1]}, "seebeck_mass_in_electron_masses": {"300 K": [2.7, 2.7, 2.6, 2.2], "600 K": [2.4, 2.4, 2.3, 2.1], "900 K": [2.2, 2.2, 2.2, 2.1]}, "highest_power_factor_over_relaxation_time_1e10_W_per_m_K2_s": {"300 K": 11, "600 K": 23, "900 K": 32}, "doping_at_that_power_factor_per_cm3": {"300 K": 2e+20, "600 K": 5e+20, "900 K": 8e+20}, "seebeck_coefficient_at_that_power_factor_microvolt_per_K": {"300 K": 161, "600 K": 169, "900 K": 173}, "gap_of_these_bands_eV": 3.16}, "structure": {"cell": {"a": 6.558, "c": 18.353}, "sites": [["Zn", "9b", 0.005, 0.3172, 0], ["Al", "3a", 0, 0, 0.1653], ["Al", "3a", 0, 0, 0.5019], ["S", "3a", 0, 0, 0.2898], ["S", "3a", 0, 0, 0.6268], ["S", "3a", 0, 0, 0.9505], ["S", "9b", 0.0148, 0.3352, 0.1276]], "relaxed_in": "r²SCAN", "starting_structure": "a calculated one from the Materials Project"}, "ground_state": {"method": "r²SCAN", "program": "dft", "energy_above_hull_meV_per_atom": 25, "magnetic_order": "none"}, "notes_on_the_results": {"notes": ["The bands have a gap of 3.16 eV, against a gap of 3.16 eV without spin–orbit coupling.", "Within 0.3 eV of their top, the valence bands have maxima at Γ (one valley), at Γ (one valley, 0.24 eV lower) and at Γ (one valley, 0.28 eV lower)."]}, "run_times": {"this_property": ["r²SCAN+SOC single point with band energies, 3 runs (11 atoms, 50 k-points): from 12 s (bands at 38 k-points) to 30 s (bands at 113 k-points) on 16 vCPUs, summing to 56 s.", "BoltzTraP2, band interpolation and Boltzmann transport (11 atoms, 16 bands, 154 irreducible k-points): 6 s on 4 vCPUs (AMD EPYC).", "BoltzTraP2, band interpolation and search for valleys (11 atoms, 16 bands, 154 irreducible k-points): 3 s on 4 vCPUs (AMD EPYC).", "Together these used 16 vCPU-minutes."]}}